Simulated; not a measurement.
{"material": "Li4Ba3Sn8", "space_group": "C2/m (12)", "method": "Plane-wave PAW DFT in our DFT code, on a perfect, fully ordered crystal, which may really be disordered, or stable only at another pressure or temperature. The main method, r²SCAN, relaxed it at 0 K within its space group, and searched its primitive cell for a lower electronic or magnetic state. Its Fermi surface is in r²SCAN, PBEsol, LAK (the meta-GGA of Lebeda, Aschebrock and Kümmel), HSE06 and r²SCAN with spin–orbit coupling, all from that structure and any moments, with no further search. Spin–orbit coupling is left out unless it's named. The interpolated bands were cut into sheets at a row of energies, for a thermal mean at 295 K, and Chambers's formula was summed over the electrons' semiclassical orbits on them, without magnetic breakdown. Except in any section on phonons, the scattering isn't calculated. Every state is assumed to have either the same mean free path λ or the same relaxation time, whose size then cancels from the weak-field Hall coefficient.", "definitions": "The Hall tensor R is that of E = (R B) × J, and is negative for electrons. Its mean is a third of its trace. The Hall density is 1/|eR|, from that mean, and counts the carriers only for a single round pocket. ρλ is the resistivity times an equal path, and its mean is that of the mean conductivity. The Hall mobility is the size of the mean R over the mean resistivity, so in an anisotropic metal it mixes directions. It's left out where the anisotropy is extreme, or puts it above the mobility for every choice of axes. The ballistic conductance is per area of the named plane. x lies along a, y in the plane of a and b, and z at right angles to both.", "tests": "Our tests, as shares of a Hall tensor's largest component (or of 0.5e-10 m³/C, if that is more), for assumed scattering: in the main method, finer meshes and sheets moved about 4,000 metals' tensors at 0 K by a median 0.3%, about one in 100 by over 10%, and the worst by 56%. Our own sum over the triangles stands in for the orbits where the usual sheets failed, where ρλ differs over tenfold between directions, or where the tensors at 0 and 295 K lie very far apart. In PBEsol, VASP with BoltzTraP2 repeated 131 cells of up to 8 atoms within a median 2.5% for equal paths and 5% for equal times, though a tenth were over about 20% off, and the worst 73%. The finer settings moved the mean transverse magnetoresistance at 100 T nm by a median 0.3% of itself and up to 20%, where it's over 0.001%. HSE06's k-mesh is twice as coarse as the others', and neither it nor the phonons' meshes were tested.", "lab_check": "Our Hall coefficients missed their lab check, which was fixed beforehand for equal paths. In 15 nonmagnetic compounds at room temperature, two of them silicides and none an aluminide, the main method's differed from the measured ones by a median 59%, with one sign wrong, and 5 of 14 elements' signs were wrong too. For equal times the compounds' differed by 57%, with no sign wrong. With the phonons' own scattering they differed by 39%, with no sign wrong, in the 14 that gave a value. Most of the measurements are of films or were read off figures, and three doubtful ones were left out. Other studies of three of our worst misses, which we looked for only afterwards, differ from those used by up to tenfold and lie nearer to ours, so these figures may overstate our errors up to twofold.", "doubts": ["Some of these results are doubtful; see the notes after them."], "with_the_phonons'_scattering": "Its phonons weren't calculated, so its stability is unchecked too.", "Hall_coefficient_at_295_K_for_assumed_scattering_1e-10_m3_C": {"r²SCAN": {"equal_mean_free_paths": {"xx": -48.0, "xz": -23.2, "yy": -8.18, "zx": -25.6, "zz": -57.4, "mean": -37.9}, "equal_relaxation_times": {"xx": -24.2, "xz": -12.2, "yy": 14.0, "zx": -13.8, "zz": -27.6, "mean": -12.6}}, "PBEsol": {"equal_mean_free_paths": {"xx": -32.2, "xz": -14.5, "yy": -5.43, "zx": -19.1, "zz": -26.4, "mean": -21.3}, "equal_relaxation_times": {"xx": -19.0, "xz": -8.9, "yy": 2.84, "zx": -12.1, "zz": -14.8, "mean": -10.3}}, "LAK": {"equal_mean_free_paths": {"xx": -46.3, "xz": -23.8, "yy": -10.6, "zx": -25.0, "zz": -60.7, "mean": -39.2}, "equal_relaxation_times": {"xx": -22.1, "xz": -12.5, "yy": 14.0, "zx": -13.6, "zz": -28.1, "mean": -12.0}}, "HSE06": {"equal_mean_free_paths": {"xx": -60.7, "xz": -19.9, "yy": -12.4, "zx": -21.8, "zz": -75.6, "mean": -49.6}, "equal_relaxation_times": {"xx": -31.3, "xz": -10.2, "yy": 16.5, "zx": -10.8, "zz": -39.5, "mean": -18.1}}, "r²SCAN with spin–orbit coupling": {"equal_mean_free_paths": {"xx": -45.7, "xz": -22.2, "yy": -4.45, "zx": -24.2, "zz": -56.5, "mean": -35.6}, "equal_relaxation_times": {"xx": -22.8, "xz": -11.1, "yy": 17.2, "zx": -12.3, "zz": -27.3, "mean": -11.0}}}, "its_mean_for_equal_paths": {"sign": "All 5 methods with a value have it negative, though they share that assumption.", "range_across_methods_1e-10_m3_C": 28.3, "as_percent_of_their_mean_size": 77.0}, "from_that_mean": {"r²SCAN": {"sign": "as of electrons", "Hall_density_1e22_per_cm3": 0.165, "Hall_density_per_atom": 0.0471, "Hall_mobility_for_each_nm_of_path_cm2_V_s": 4.31}, "PBEsol": {"sign": "as of electrons", "Hall_density_1e22_per_cm3": 0.293, "Hall_density_per_atom": 0.0836, "Hall_mobility_for_each_nm_of_path_cm2_V_s": 3.09}, "LAK": {"sign": "as of electrons", "Hall_density_1e22_per_cm3": 0.159, "Hall_density_per_atom": 0.0455, "Hall_mobility_for_each_nm_of_path_cm2_V_s": 4.57}, "HSE06": {"sign": "as of electrons", "Hall_density_1e22_per_cm3": 0.126, "Hall_density_per_atom": 0.0359, "Hall_mobility_for_each_nm_of_path_cm2_V_s": 4.84}, "r²SCAN with spin–orbit coupling": {"sign": "as of electrons", "Hall_density_1e22_per_cm3": 0.176, "Hall_density_per_atom": 0.0501, "Hall_mobility_for_each_nm_of_path_cm2_V_s": 4.12}}, "by_band_in_r²SCAN_for_equal_paths": {"about": "The bands near the Fermi level, upwards in energy, but for those with next to no part. Two that a screw axis sticks together on a face of the zone count as one.", "bands": [{"percent_of_the_conductivity": 32.3, "part_of_the_mean_Hall_coefficient_1e-10_m3_C": 27.8}, {"percent_of_the_conductivity": 67.7, "part_of_the_mean_Hall_coefficient_1e-10_m3_C": -65.6}, {"percent_of_the_conductivity": 0.0, "part_of_the_mean_Hall_coefficient_1e-10_m3_C": -0.008}]}, "magnetoresistance": {"about": "The rise of the resistivity in a field, in % and to no finer than 0.001, for equal paths. It depends only on the field times the path. A mean is over fields and currents along x, y and z. These values have no lab check.", "transverse_mean": {"r²SCAN": {"100 T nm": 2.5, "1000 T nm": 88.0}, "PBEsol": {"100 T nm": 2.8, "1000 T nm": 81.0}, "LAK": {"100 T nm": 2.5, "1000 T nm": 90.0}, "HSE06": {"100 T nm": 2.6, "1000 T nm": 98.0}, "r²SCAN with spin–orbit coupling": {"100 T nm": 2.5, "1000 T nm": 87.0}}, "longitudinal_mean": {"r²SCAN": {"100 T nm": 1.0, "1000 T nm": 21.0}, "PBEsol": {"100 T nm": 1.2, "1000 T nm": 24.0}, "LAK": {"100 T nm": 1.1, "1000 T nm": 21.0}, "HSE06": {"100 T nm": 1.0, "1000 T nm": 20.0}, "r²SCAN with spin–orbit coupling": {"100 T nm": 1.0, "1000 T nm": 21.0}}, "in_r²SCAN_at_100_T_nm": {"field along x": {"current along x": 1.5, "current along y": 3.6, "current along z": 2.6}, "field along y": {"current along x": 1.4, "current along y": 0.4, "current along z": 1.1}, "field along z": {"current along x": 2.8, "current along y": 3.7, "current along z": 1.3}}}, "Fermi_surface": {"r²SCAN": {"rho_lambda_1e-16_ohm_m2": {"xx": 152.0, "xz": -25.7, "yy": 51.8, "zx": -25.7, "zz": 129.0, "mean": 87.9}, "mean_speed_1e5_m_s": 4.7, "ballistic_conductance_1e15_S_m2": {"(001)": 0.0698, "(100)": 0.0613, "(010)": 0.119, "(110)": 0.114, "(101)": 0.0715, "(011)": 0.097, "(111)": 0.0968}}, "PBEsol": {"rho_lambda_1e-16_ohm_m2": {"xx": 126.0, "xz": -26.8, "yy": 40.4, "zx": -26.8, "zz": 103.0, "mean": 69.1}, "mean_speed_1e5_m_s": 4.65, "ballistic_conductance_1e15_S_m2": {"(001)": 0.0885, "(100)": 0.0781, "(010)": 0.151, "(110)": 0.146, "(101)": 0.0924, "(011)": 0.124, "(111)": 0.124}}, "LAK": {"rho_lambda_1e-16_ohm_m2": {"xx": 146.0, "xz": -24.6, "yy": 51.1, "zx": -24.6, "zz": 125.0, "mean": 85.9}, "mean_speed_1e5_m_s": 4.78, "ballistic_conductance_1e15_S_m2": {"(001)": 0.0719, "(100)": 0.0639, "(010)": 0.121, "(110)": 0.116, "(101)": 0.0736, "(011)": 0.0989, "(111)": 0.0987}}, "HSE06": {"rho_lambda_1e-16_ohm_m2": {"xx": 172.0, "xz": -29.1, "yy": 63.5, "zx": -29.1, "zz": 138.0, "mean": 102.0}, "mean_speed_1e5_m_s": 4.87, "ballistic_conductance_1e15_S_m2": {"(001)": 0.0629, "(100)": 0.0542, "(010)": 0.0983, "(110)": 0.0948, "(101)": 0.0644, "(011)": 0.0827, "(111)": 0.0828}}, "r²SCAN with spin–orbit coupling": {"rho_lambda_1e-16_ohm_m2": {"xx": 148.0, "xz": -21.7, "yy": 50.8, "zx": -21.7, "zz": 126.0, "mean": 86.3}, "mean_speed_1e5_m_s": 4.64, "ballistic_conductance_1e15_S_m2": {"(001)": 0.0708, "(100)": 0.0623, "(010)": 0.121, "(110)": 0.116, "(101)": 0.0721, "(011)": 0.0989, "(111)": 0.0984}}}, "at_0_K": {"Hall_coefficient_1e-10_m3_C": {"r²SCAN": {"equal_mean_free_paths": {"xx": -59.5, "xz": -26.9, "yy": -14.6, "zx": -28.1, "zz": -77.3, "mean": -50.5}, "equal_relaxation_times": {"xx": -28.4, "xz": -13.5, "yy": 11.6, "zx": -14.4, "zz": -35.2, "mean": -17.4}}, "PBEsol": {"equal_mean_free_paths": {"xx": -36.9, "xz": -16.7, "yy": -11.6, "zx": -21.4, "zz": -30.8, "mean": -26.4}, "equal_relaxation_times": {"xx": -22.8, "xz": -9.11, "yy": -0.259, "zx": -11.9, "zz": -19.7, "mean": -14.3}}, "LAK": {"equal_mean_free_paths": {"xx": -57.4, "xz": -30.8, "yy": -17.1, "zx": -30.2, "zz": -84.3, "mean": -53.0}, "equal_relaxation_times": {"xx": -25.3, "xz": -13.4, "yy": 11.4, "zx": -13.6, "zz": -34.5, "mean": -16.1}}, "HSE06": {"equal_mean_free_paths": {"xx": -71.6, "xz": -24.7, "yy": -17.4, "zx": -27.0, "zz": -89.4, "mean": -59.5}, "equal_relaxation_times": {"xx": -35.5, "xz": -11.3, "yy": 13.4, "zx": -11.5, "zz": -45.9, "mean": -22.7}}, "r²SCAN with spin–orbit coupling": {"equal_mean_free_paths": {"xx": -58.6, "xz": -30.2, "yy": -10.9, "zx": -30.1, "zz": -85.3, "mean": -51.6}, "equal_relaxation_times": {"xx": -26.8, "xz": -12.6, "yy": 14.5, "zx": -12.9, "zz": -35.5, "mean": -15.9}}}, "largest_change_of_a_component_with_finer_meshes_and_sheets_in_r²SCAN": {"equal_mean_free_paths": {"1e-10_m3_C": 0.22, "percent_of_the_largest_component": 0.3}, "equal_relaxation_times": {"1e-10_m3_C": 0.12, "percent_of_the_largest_component": 0.4}}}, "copper_calculated_likewise": {"Hall_coefficient_at_295_K_1e-10_m3_C": {"with_the_phonons'_scattering": {"r²SCAN": -0.399, "PBEsol": -0.389, "RPBE": -0.477}, "equal_mean_free_paths": {"r²SCAN": -0.357, "PBEsol": -0.358, "LAK": -0.35, "HSE06": -0.375}, "equal_relaxation_times": {"r²SCAN": -0.452, "PBEsol": -0.453, "LAK": -0.444, "HSE06": -0.472}}, "transverse_magnetoresistance_at_100_T_nm_percent": {"r²SCAN": 0.027, "PBEsol": 0.027, "LAK": 0.027, "HSE06": 0.028}}, "structure_in_r²SCAN": {"conventional_cell": {"lengths_A": [18.6947, 6.7419, 6.8675], "angles_deg": [90.0, 98.28, 90.0]}, "primitive_vectors_A": [[9.3473, -3.3709, 0.0], [9.3473, 3.3709, 0.0], [-0.9891, 0.0, 6.7959]], "fractional_sites": [["Li", 0.7813, 0.2187, 0.0], ["Li", 0.2187, 0.7813, 0.0], ["Li", 0.2123, 0.2123, 0.6267], ["Li", 0.7877, 0.7877, 0.3733], ["Ba", 0.0, 0.0, 0.5], ["Ba", 0.3229, 0.3229, 0.1908], ["Ba", 0.6771, 0.6771, 0.8092], ["Sn", 0.1287, 0.1287, 0.9559], ["Sn", 0.8713, 0.8713, 0.0441], ["Sn", 0.4839, 0.4839, 0.7006], ["Sn", 0.5161, 0.5161, 0.2994], ["Sn", 0.8818, 0.4176, 0.3016], ["Sn", 0.5824, 0.1182, 0.6984], ["Sn", 0.1182, 0.5824, 0.6984], ["Sn", 0.4176, 0.8818, 0.3016]]}, "notes_on_the_results": {"doubts": ["For a field along at least one axis, the Hall coefficient's sign depends on the scattering.", "In r²SCAN its ρλ differs 3.3-fold between directions, so a polycrystal's Hall coefficient can lie far from this mean."]}, "run_times": ["r²SCAN relaxation of the crystal, with a search for lower electronic states, in our DFT code (15 atoms): 1,629 s on 32 vCPUs (Intel Xeon).", "r²SCAN Fermi sheets at 295 K, with their orbits in a magnetic field, in our DFT code (15 atoms): 99 s on 16 vCPUs (Intel Xeon).", "r²SCAN Fermi sheets at 0 K, with their orbits in a magnetic field, in our DFT code, 2 runs (15 atoms): 96 to 487 s each on 16 vCPUs (Intel Xeon).", "PBEsol Fermi sheets at 295 K, with their orbits in a magnetic field, in our DFT code (15 atoms): 107 s on 16 vCPUs (AMD EPYC).", "PBEsol Fermi sheets at 0 K, with their orbits in a magnetic field, in our DFT code (15 atoms): 64 s on 16 vCPUs (AMD EPYC).", "LAK Fermi sheets at 295 K, with their orbits in a magnetic field, in our DFT code (15 atoms): 246 s on 16 vCPUs (Intel Xeon).", "LAK Fermi sheets at 0 K, with their orbits in a magnetic field, in our DFT code (15 atoms): 93 s on 16 vCPUs (Intel Xeon).", "HSE06 Fermi sheets at 295 K, with their orbits in a magnetic field, in our DFT code (15 atoms): 212 s on 16 vCPUs (AMD EPYC).", "HSE06 Fermi sheets at 0 K, with their orbits in a magnetic field, in our DFT code (15 atoms): 172 s on 16 vCPUs (Intel Xeon).", "r²SCAN with spin–orbit coupling Fermi sheets at 295 K, with their orbits in a magnetic field, in our DFT code (15 atoms): 350 s on 16 vCPUs (Intel Xeon).", "r²SCAN with spin–orbit coupling Fermi sheets at 0 K, with their orbits in a magnetic field, in our DFT code (15 atoms): 161 s on 16 vCPUs (AMD EPYC)."]}